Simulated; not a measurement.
{"formula": "HfGeSe3", "space_group": "Pnma", "property": "infrared spectrum", "method": {"name": "r²SCAN+rVV10, from the harmonic vibrations at Γ and the Born charges, with the response to a field in r²SCAN", "program": "dft", "known_error": "In our tests of r²SCAN on 200 measured infrared and Raman lines of 41 crystals, half of the frequencies were within 1.6% and nine in ten within 7%, soft ones worst, but no intensity was compared with a measurement."}, "notes": ["By symmetry, the optical modes are 10Ag + 5B1g + 10B2g + 5B3g, seen in Raman spectra alone; 9B1u + 4B2u + 9B3u, seen in infrared spectra alone; and 5Au, seen in neither.", "Only a few kinds of bond are examined in naming a mode's motion, so it may also stretch others.", "The lines are at their harmonic, transverse frequencies. Stability away from Γ wasn't calculated. Intensities are areas, averaged over directions and for a mole of the formula as it's written. A relative one has the largest as 100, and is null where symmetry forbids the line. Brackets give the direction of the field that is absorbed. Only the main shares of the kinetic energy are given.", "The values leave out spin–orbit coupling."], "caution": "The crystal's structure or ground state is in some doubt; see the notes after the results.", "structure": {"cell": {"a": 9.714, "b": 3.744, "c": 14.292}, "sites": [["Hf", "4c", 0.1556, 0.25, 0.0486], ["Ge", "4c", 0.0695, 0.25, 0.6546], ["Se", "4c", 0.0158, 0.25, 0.8875], ["Se", "4c", 0.1714, 0.25, 0.4872], ["Se", "4c", 0.2746, 0.25, 0.2151]], "relaxed_in": "r²SCAN+rVV10", "starting_structure": "a calculated one from the Alexandria database"}, "values": {"infrared_active_lines": 22, "strongest_line_cm-1": 118, "its_intensity_km_per_mol": 486, "total_intensity_km_per_mol": 1185, "highest_polar_longitudinal_frequency_cm-1": 242, "lines": [{"frequency_cm-1": 23, "symmetry": "B1u (∥ c)", "relative_intensity": 0, "raman_active": false, "kinetic_energy": "Se 47%, Hf 34%, Ge 19%"}, {"frequency_cm-1": 23, "symmetry": "Au", "relative_intensity": null, "raman_active": false, "kinetic_energy": "Se 46%, Hf 40%"}, {"frequency_cm-1": 32, "symmetry": "Ag", "relative_intensity": null, "raman_active": true, "kinetic_energy": "Se 53%, Ge 40%"}, {"frequency_cm-1": 33, "symmetry": "B3u (∥ a)", "relative_intensity": 0, "raman_active": false, "kinetic_energy": "Se 47%, Ge 45%"}, {"frequency_cm-1": 35, "symmetry": "B2g", "relative_intensity": null, "raman_active": true, "kinetic_energy": "Se 53%, Ge 31%, Hf 16%"}, {"frequency_cm-1": 41, "symmetry": "B1u (∥ c)", "relative_intensity": 1, "raman_active": false, "kinetic_energy": "Se 46%, Ge 33%, Hf 20%"}, {"frequency_cm-1": 47, "symmetry": "B1g", "relative_intensity": null, "raman_active": true, "kinetic_energy": "Hf 41%, Se 38%, Ge 22%"}, {"frequency_cm-1": 49, "symmetry": "B3u (∥ a)", "relative_intensity": 0, "raman_active": false, "kinetic_energy": "Hf 50%, Se 42%"}, {"frequency_cm-1": 50, "symmetry": "B3g", "relative_intensity": null, "raman_active": true, "kinetic_energy": "Hf 44%, Se 35%, Ge 21%"}, {"frequency_cm-1": 52, "symmetry": "B2g", "relative_intensity": null, "raman_active": true, "kinetic_energy": "Hf 51%, Se 31%, Ge 18%"}, {"frequency_cm-1": 55, "symmetry": "Ag", "relative_intensity": null, "raman_active": true, "kinetic_energy": "Hf 62%, Se 27%"}, {"frequency_cm-1": 62, "symmetry": "Au", "relative_intensity": null, "raman_active": false, "kinetic_energy": "Ge 38%, Hf 31%, Se 31%"}, {"frequency_cm-1": 64, "symmetry": "B2u (∥ b)", "relative_intensity": 8, "raman_active": false, "kinetic_energy": "Hf 36%, Ge 36%, Se 28%"}, {"frequency_cm-1": 68, "symmetry": "B3g", "relative_intensity": null, "raman_active": true, "kinetic_energy": "Hf 42%, Ge 33%, Se 25%"}, {"frequency_cm-1": 68, "symmetry": "B1g", "relative_intensity": null, "raman_active": true, "kinetic_energy": "Hf 44%, Ge 32%, Se 23%"}, {"frequency_cm-1": 69, "symmetry": "Ag", "relative_intensity": null, "raman_active": true, "kinetic_energy": "Se 43%, Ge 32%, Hf 25%"}, {"frequency_cm-1": 76, "symmetry": "B2g", "relative_intensity": null, "raman_active": true, "kinetic_energy": "Se 45%, Ge 37%, Hf 17%"}, {"frequency_cm-1": 106, "symmetry": "B3u (∥ a)", "relative_intensity": 2, "raman_active": false, "kinetic_energy": "Se 42%, Ge 32%, Hf 26%"}, {"frequency_cm-1": 107, "symmetry": "B1u (∥ c)", "relative_intensity": 0, "raman_active": false, "kinetic_energy": "Se 43%, Ge 31%, Hf 26%"}, {"frequency_cm-1": 113, "symmetry": "B2g", "relative_intensity": null, "raman_active": true, "kinetic_energy": "Hf 47%, Se 39%"}, {"frequency_cm-1": 116, "symmetry": "Ag", "relative_intensity": null, "raman_active": true, "kinetic_energy": "Se 45%, Hf 36%, Ge 20%"}, {"frequency_cm-1": 117, "symmetry": "Au", "relative_intensity": null, "raman_active": false, "kinetic_energy": "Se 70%, Hf 28%", "motion": "stretches Hf–Se"}, {"frequency_cm-1": 118, "symmetry": "B2u (∥ b)", "relative_intensity": 100, "raman_active": false, "kinetic_energy": "Se 70%, Hf 27%", "motion": "stretches Hf–Se"}, {"frequency_cm-1": 121, "symmetry": "B3g", "relative_intensity": null, "raman_active": true, "kinetic_energy": "Se 86%", "motion": "stretches Hf–Se"}, {"frequency_cm-1": 122, "symmetry": "B1g", "relative_intensity": null, "raman_active": true, "kinetic_energy": "Se 85%", "motion": "stretches Hf–Se"}, {"frequency_cm-1": 148, "symmetry": "B2u (∥ b)", "relative_intensity": 3, "raman_active": false, "kinetic_energy": "Se 98%", "motion": "stretches Hf–Se"}, {"frequency_cm-1": 148, "symmetry": "Au", "relative_intensity": null, "raman_active": false, "kinetic_energy": "Se 99%", "motion": "stretches Hf–Se"}, {"frequency_cm-1": 153, "symmetry": "B1g", "relative_intensity": null, "raman_active": true, "kinetic_energy": "Se 96%", "motion": "stretches Hf–Se"}, {"frequency_cm-1": 154, "symmetry": "B3g", "relative_intensity": null, "raman_active": true, "kinetic_energy": "Se 98%", "motion": "stretches Hf–Se"}, {"frequency_cm-1": 157, "symmetry": "Ag", "relative_intensity": null, "raman_active": true, "kinetic_energy": "Se 86%"}, {"frequency_cm-1": 158, "symmetry": "B3u (∥ a)", "relative_intensity": 1, "raman_active": false, "kinetic_energy": "Se 68%, Ge 23%", "motion": "stretches Ge–Se"}, {"frequency_cm-1": 159, "symmetry": "B1u (∥ c)", "relative_intensity": 10, "raman_active": false, "kinetic_energy": "Se 71%, Ge 20%", "motion": "stretches Ge–Se and Hf–Se"}, {"frequency_cm-1": 161, "symmetry": "B2g", "relative_intensity": null, "raman_active": true, "kinetic_energy": "Se 88%"}, {"frequency_cm-1": 171, "symmetry": "Au", "relative_intensity": null, "raman_active": false, "kinetic_energy": "Se 54%, Ge 46%", "motion": "stretches Ge–Se"}, {"frequency_cm-1": 171, "symmetry": "B2u (∥ b)", "relative_intensity": 34, "raman_active": false, "kinetic_energy": "Se 56%, Ge 44%", "motion": "stretches Ge–Se"}, {"frequency_cm-1": 172, "symmetry": "B2g", "relative_intensity": null, "raman_active": true, "kinetic_energy": "Se 81%, Hf 16%", "motion": "stretches Hf–Se"}, {"frequency_cm-1": 172, "symmetry": "B3g", "relative_intensity": null, "raman_active": true, "kinetic_energy": "Se 56%, Ge 43%", "motion": "stretches Ge–Se"}, {"frequency_cm-1": 172, "symmetry": "B3u (∥ a)", "relative_intensity": 0, "raman_active": false, "kinetic_energy": "Se 94%", "motion": "stretches Hf–Se"}, {"frequency_cm-1": 172, "symmetry": "Ag", "relative_intensity": null, "raman_active": true, "kinetic_energy": "Se 83%", "motion": "stretches Hf–Se"}, {"frequency_cm-1": 172, "symmetry": "B1g", "relative_intensity": null, "raman_active": true, "kinetic_energy": "Se 59%, Ge 41%", "motion": "stretches Ge–Se"}, {"frequency_cm-1": 173, "symmetry": "B1u (∥ c)", "relative_intensity": 6, "raman_active": false, "kinetic_energy": "Se 67%, Hf 26%", "motion": "stretches Hf–Se"}, {"frequency_cm-1": 179, "symmetry": "B3u (∥ a)", "relative_intensity": 55, "raman_active": false, "kinetic_energy": "Se 61%, Hf 31%", "motion": "stretches Hf–Se"}, {"frequency_cm-1": 188, "symmetry": "B1u (∥ c)", "relative_intensity": 3, "raman_active": false, "kinetic_energy": "Se 83%", "motion": "stretches Hf–Se"}, {"frequency_cm-1": 193, "symmetry": "Ag", "relative_intensity": null, "raman_active": true, "kinetic_energy": "Se 67%, Ge 17%, Hf 16%", "motion": "stretches Hf–Se"}, {"frequency_cm-1": 199, "symmetry": "B2g", "relative_intensity": null, "raman_active": true, "kinetic_energy": "Se 85%", "motion": "stretches Hf–Se"}, {"frequency_cm-1": 200, "symmetry": "B1u (∥ c)", "relative_intensity": 0, "raman_active": false, "kinetic_energy": "Se 97%", "motion": "stretches Hf–Se"}, {"frequency_cm-1": 201, "symmetry": "B3u (∥ a)", "relative_intensity": 3, "raman_active": false, "kinetic_energy": "Se 96%", "motion": "stretches Hf–Se"}, {"frequency_cm-1": 202, "symmetry": "B2g", "relative_intensity": null, "raman_active": true, "kinetic_energy": "Se 66%, Ge 28%", "motion": "stretches Ge–Se and Hf–Se"}, {"frequency_cm-1": 205, "symmetry": "Ag", "relative_intensity": null, "raman_active": true, "kinetic_energy": "Se 93%", "motion": "stretches Hf–Se"}, {"frequency_cm-1": 214, "symmetry": "Ag", "relative_intensity": null, "raman_active": true, "kinetic_energy": "Se 53%, Hf 33%", "motion": "stretches Hf–Se"}, {"frequency_cm-1": 218, "symmetry": "B1u (∥ c)", "relative_intensity": 8, "raman_active": false, "kinetic_energy": "Se 50%, Hf 37%", "motion": "stretches Hf–Se"}, {"frequency_cm-1": 219, "symmetry": "B2g", "relative_intensity": null, "raman_active": true, "kinetic_energy": "Se 61%, Hf 39%", "motion": "stretches Hf–Se"}, {"frequency_cm-1": 223, "symmetry": "B3u (∥ a)", "relative_intensity": 0, "raman_active": false, "kinetic_energy": "Se 50%, Ge 36%", "motion": "stretches Ge–Se and Hf–Se"}, {"frequency_cm-1": 232, "symmetry": "Ag", "relative_intensity": null, "raman_active": true, "kinetic_energy": "Se 51%, Ge 42%", "motion": "stretches Ge–Se"}, {"frequency_cm-1": 234, "symmetry": "B1u (∥ c)", "relative_intensity": 8, "raman_active": false, "kinetic_energy": "Ge 47%, Se 46%", "motion": "stretches Ge–Se"}, {"frequency_cm-1": 235, "symmetry": "B2g", "relative_intensity": null, "raman_active": true, "kinetic_energy": "Se 49%, Ge 46%", "motion": "stretches Ge–Se"}, {"frequency_cm-1": 240, "symmetry": "B3u (∥ a)", "relative_intensity": 1, "raman_active": false, "kinetic_energy": "Se 51%, Ge 28%, Hf 21%", "motion": "stretches Hf–Se and Ge–Se"}]}, "ground_state": {"method": "r²SCAN+rVV10", "program": "dft", "energy_above_hull_meV_per_atom": 14, "magnetic_order": "none"}, "notes_on_the_results": {"notes": ["The Born charges, as means over directions and each element's atoms, are 4.61 for Hf, 1.90 for Ge and −2.17 for Se. A line's dipole needn't follow from the mean Born charges, since their principal values run from 1.78 to 6.81 for Hf, from 1.20 to 2.50 for Ge and from −3.48 to −0.92 for Se.", "The remaining notes are on the crystal's structure and ground state.", "At its size, the gap in r²SCAN+rVV10 is typically 20 to 40% too narrow, by our tests, and can be under half the real one."]}, "run_times": {"this_property": ["r²SCAN+rVV10 finite-difference Γ-point phonons with their ground state (20 atoms, 60 k-points): 3.9 min on 16 vCPUs (AMD EPYC).", "r²SCAN DFPT permittivity and Born charges with their ground state (20 atoms, 60 k-points, 360-point k-mesh for the density and further k-points of its own for the field's response): 17 s on one H100 GPU.", "Together these used 62 vCPU-minutes and 17 s of an H100."]}}